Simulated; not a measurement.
{"formula": "Na6NiO4", "space_group": "Cc", "property": "band gap", "method": {"name": "HSE06, without phonons or spin–orbit coupling", "program": "dft", "known_error": "In our tests on 44 magnetic insulators of 3d metals, HSE06 missed the measured gap, mostly an edge of absorption, by 0.7 eV on average, and was usually too wide."}, "notes": ["The least direct gap is taken within one spin.", "The remaining notes are on the crystal's structure and ground state.", "r²SCAN+U can choose the wrong magnetic order, or give one to a crystal that really has none.", "With a U, an order of the d orbitals can distort a crystal far more than it really does."], "caution": "The crystal's structure or ground state is in some doubt; see the notes after the results.", "structure": {"cell": {"a": 7.527, "b": 13.072, "c": 5.803, "beta": 90.01}, "sites": [["Na", "4a", 0, 0.0374, 0], ["Na", "4a", 0.0007, 0.3568, 0.3282], ["Na", "4a", 0.2023, 0.2342, 0.0007], ["Na", "4a", 0.2136, 0.4284, 0.827], ["Na", "4a", 0.289, 0.0714, 0.3288], ["Na", "4a", 0.3074, 0.2693, 0.4929], ["Ni", "4a", 0.0063, 0.1654, 0.6092], ["O", "4a", 0.2208, 0.0918, 0.7205], ["O", "4a", 0.2841, 0.4045, 0.2152], ["O", "4a", 0.497, 0.1896, 0.2157], ["O", "4a", 0.4973, 0.3315, 0.7693]], "relaxed_in": "r²SCAN+U (U = 2.4 eV on Ni)", "starting_structure": "a calculated one from the Materials Project"}, "values": {"band_gap_eV": 2.29, "gap_type": "between opposite spins", "valence_top_at": "Γ", "conduction_bottom_at": "Γ", "least_direct_gap_eV": 2.37, "least_direct_gap_at": "Γ", "sizes_of_the_largest_moments_within_atomic_spheres_μB": {"Ni": 1.62}}, "ground_state": {"method": "r²SCAN+U", "program": "dft", "energy_above_hull_meV_per_atom": 22, "band_gap_eV": 1.55, "magnetic_order": "ferromagnetic", "kind_of_order_is_decided_in_this_method": false}, "notes_on_the_results": {"notes": ["The valence top is in the minority spin, and the conduction bottom in the other.", "The remaining notes are on the crystal's structure and ground state.", "The crystal's relaxation began in space group P6_3mc with 22 atoms in the primitive cell, and didn't keep that symmetry.", "The magnetic order is undecided, since the lowest states are too close to rank with confidence.", "The gap depends on the order: in r²SCAN+U and on the same k-points, another state, with opposed spins and no net moment, has a gap that is 0.06 eV wider."]}, "run_times": {"this_property": ["HSE06 single point with band energies (22 atoms, 36 k-points, bands at 4 k-points, spin-polarised): 4.0 min on 16 vCPUs (Intel Xeon)."]}}